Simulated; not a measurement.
{"formula": "SrAl2SiO3N2", "space_group": "P2_12_12_1", "property": "surface energy and band edges", "of": {"face": "(0 1 0)", "termination": "N (out of AlN), with Al (out of AlN) at 0.39 Å, Sr at 0.50 Å, O at 1.22 Å, AlON at 1.43 Å, SiO at 1.81 Å, SiO at 2.54 Å, AlON at 2.92 Å, O at 3.13 Å, Sr at 3.85 Å, AlN at 4.00 Å, AlN at 4.39 Å and Sr at 4.54 Å beneath it as cut"}, "method": {"name": "r²SCAN on a slab, with HSE06 for the band edges that are marked so", "program": "dft", "known_error": "In our tests on ten faces, ionisation energies were on average 0.4 eV off in HSE06 and 0.8 in r²SCAN, and up to 1.1 and 1.7 too low (MgO), and seven faces' affinities 0.3 and 0.4 eV off on average, and up to 0.9 and 1.2; the surface energy is untested."}, "notes": ["Those differ slightly, which adds to the error of any difference between the runs, and can by itself fail a check.", "The band edges are the crystal's own, and leave out the face's states in the gap.", "The cut isn't flat, but goes round some atoms.", "The cut breaks 7.2 Sr–N (2.82 to 3.14 Å), 7.2 Sr–O (2.50 to 2.71 Å), 3.6 Al–N (1.87 Å) and 3.6 Si–N (1.72 Å) bonds per nm², for the two new faces together.", "The slab is bare and stoichiometric. A learned potential (PET-OMat) chose its cut and starting positions, from which r²SCAN relaxed it, with its middle held. A reconstruction may have been missed.", "The remaining notes are on the crystal's structure and ground state.", "The gap in r²SCAN is typically 20 to 30% too narrow, by our tests."], "caution": "Some of these results are doubtful; see the notes after them.", "values": {"surface_energy_J_per_m2": 2.27, "ionisation_energy_eV": 5.81, "electron_affinity_eV": 1.35, "ionisation_energy_hse06_eV": 6.41, "electron_affinity_hse06_eV": 1.12, "gap_at_face_eV": 2.55, "filled_surface_states_above_valence_top_eV": 1.04, "empty_surface_states_below_conduction_bottom_eV": 0.87, "tensile_surface_stress_averaged_over_directions_N_per_m": -0.5, "outer_atoms_move_out_from_slab_middle_A": {"N": -0.24}}, "structure": {"cell": {"a": 4.934, "b": 8.066, "c": 11.311}, "sites": [["Sr", "4a", 0.0155, 0.0429, 0.164], ["Al", "4a", 0.0032, 0.1632, 0.8382], ["Al", "4a", 0.0143, 0.4715, 0.0427], ["Si", "4a", 0.0031, 0.2979, 0.5747], ["O", "4a", 0.0452, 0.3466, 0.9169], ["O", "4a", 0.1276, 0.2084, 0.6955], ["O", "4a", 0.1517, 0.3689, 0.1679], ["N", "4a", 0.169, 0.9804, 0.9044], ["N", "4a", 0.21, 0.6565, 0.9922]], "relaxed_in": "r²SCAN", "starting_structure": "a calculated one from the Materials Project", "slab": {"atoms": 108, "thickness_A": 24.2, "surface_cell": {"a": 4.93, "b": 11.31, "gamma": 90.0}}}, "ground_state": {"method": "r²SCAN", "program": "dft", "energy_above_hull_meV_per_atom": 3, "magnetic_order": "none"}, "notes_on_the_results": {"notes": ["The face's states suggest that broken Si–N bonds are left dangling, and a face that rebonds can have a far lower energy and other band edges.", "Another cut of this face gives 2.23 J/m²."]}, "run_times": {"this_property": ["The learned potential PET-OMat, first guess at the structure, which DFT may not use (36 atoms): 9 s on 4 vCPUs (AMD EPYC).", "The learned potential PET-OMat, screening and relaxations of candidate slabs, 4 runs: from 96 s (at most 128 atoms, 1 face) to 9.7 min (at most 128 atoms, 11 faces) on 16 vCPUs (Intel Xeon), summing to 20 min.", "r²SCAN relaxation in a fixed cell, 8 runs (8 k-points, cell with vacuum): from 19 s (36 atoms, 5 steps) to 1.7 min (108 atoms, 6 steps) on 16 vCPUs (AMD EPYC), summing to 8.6 min.", "r²SCAN single point, 11 runs (cell with vacuum): from 12 s (72 atoms, 3 k-points) to 62 s (108 atoms, 10 k-points) on 16 vCPUs (AMD EPYC), summing to 6.4 min.", "r²SCAN single point, 4 runs (36 atoms): from 27 s (6 k-points, cell with vacuum) to 41 s (40 k-points) on 4 vCPUs (AMD EPYC), summing to 2.3 min.", "r²SCAN single point with band energies, 4 runs (cell with vacuum): from 99 s (72 atoms, 15 k-points, bands at 22 k-points) to 2.9 min (108 atoms, 10 k-points, bands at 18 k-points) on 16 vCPUs (AMD EPYC), summing to 9.4 min.", "r²SCAN single point with band energies, 2 runs (36 atoms, bands at 1 k-point): 16 s (18 k-points) and 24 s (30 k-points) on 4 vCPUs (AMD EPYC).", "HSE06 single point (36 atoms, 18 k-points): 28 s on 16 vCPUs (AMD EPYC).", "HSE06 single point, 4 runs (cell with vacuum): from 4.2 min (36 atoms, 6 k-points) to 22 min (72 atoms, 6 k-points) on 16 vCPUs (AMD EPYC), summing to 63 min.", "Together these used 29 vCPU-hours.", "These runs were for 4 cuts of its faces together."]}}